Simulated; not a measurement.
{"formula": "Ba3Ti3O8", "space_group": "P-1", "property": "vacancy", "of": {"defect": "O vacancy", "site": ["O", "2i", 0.1682, 0.6586, 0.335], "charge": 0}, "method": {"name": "r²SCAN+U (U = 1.4 eV on Ti) supercell, relaxed in a fixed cell", "program": "dft", "known_error": ""}, "notes": ["It is in an antiferromagnetic supercell of 112 atoms that repeats every 11.6 Å.", "With a U, the energy of elemental O has a shift that is fitted to measured formation enthalpies.", "In the compound the chemical potential of O is at most its element's, and wherever it is lower, the vacancy costs less by as much.", "Only the neutral defect was calculated, though in a crystal with a gap a charged one may cost less.", "An element's sites are numbered in the order in which the structure lists them.", "The remaining notes are on the crystal's structure and ground state.", "r²SCAN+U can choose the wrong magnetic order, or give one to a crystal that really has none.", "A U can give moments to a compound with one d electron that really has none, as it does the metal SrVO₃, and VO₂, whose ions really pair.", "With a U, an order of the d orbitals can distort a crystal far more than it really does."], "caution": "The crystal's structure or ground state is in some doubt; see the notes after the results.", "structure": {"cell": {"a": 5.642, "b": 5.744, "c": 6.998, "alpha": 87.88, "beta": 89.24, "gamma": 61.1}, "sites": [["Ba", "1a", 0, 0, 0], ["Ba", "2i", 0.3364, 0.3288, 0.6694], ["Ti", "1b", 0, 0, 0.5], ["Ti", "2i", 0.3194, 0.3631, 0.1847], ["O", "1c", 0, 0.5, 0], ["O", "1e", 0.5, 0.5, 0], ["O", "2i", 0.1682, 0.6586, 0.335], ["O", "2i", 0.1685, 0.161, 0.3252], ["O", "2i", 0.3476, 0.8353, 0.6795]], "relaxed_in": "r²SCAN+U (U = 1.4 eV on Ti)", "starting_structure": "a calculated one from the Materials Project"}, "values": {"formation_energy_with_its_atom_put_in_its_element_eV": 6.28, "element_as": "O₂'s fitted energy", "change_of_net_moment_muB": 8.0}, "ground_state": {"method": "r²SCAN+U", "program": "dft", "energy_above_hull_meV_per_atom": 23, "magnetic_order": "antiferromagnetic"}, "notes_on_the_results": {"notes": ["Of the sites that DFT relaxed, the cheapest is O3.", "Relaxing moves the nearest atoms: 2 Ti by 0.02 to 0.17 Å outwards.", "The crystal's gap in r²SCAN+U is 0.36 eV, and the vacancy leaves 1.0 electrons in it, about 0.2 eV above the valence band.", "Taken as a simple anion's, the vacancy frees two electrons. A U can hold them on single atoms, so relaxations were started with them on chosen atoms, and with none chosen. In the lowest, they go partly to 1 Ti at 1.9 Å from the empty site. The moment within that atom's sphere is 0.2 μB, against 0.1 in the crystal. Of the three starts, two ended in that state. The start on 1 Ti at 1.9 Å and 1 Ti at 4.6 Å ended with them on 1 Ti at 1.9 Å and 1 Ti at 4.6 Å, 0.06 eV higher, and with a net moment of 2.0 μB in the cell against the lowest's 0.0. Other placements may be lower.", "The final run's finer k-points raised the vacancy's energy by 0.40 eV, which is included. A learned potential (PET-OMat) gave DFT its first guesses, and found no other low minimum by pushing the atoms around this vacancy. Also relaxed: O1, 0.22 eV higher (its largest move is Ti's 0.17 Å and its highest filled level lies about 0.4 eV above the valence band); O5, 0.24 eV higher (its largest move is Ti's 0.20 Å); O2, 0.27 eV higher (its largest move is O's 0.13 Å and its highest filled level lies about 0.1 eV above the valence band); O4, 0.36 eV higher.", "The remaining notes are on the crystal's structure and ground state.", "The crystal's relaxation began in space group C2/m with 14 atoms in the primitive cell, and didn't keep that symmetry.", "The lowest calculated mixture of competing phases rests on the fitted energy of Ti, with which that metal's compounds are usually off by 0.1 eV for each of its atoms, and seldom by over 0.3. Alloys and other metal-rich compounds of Ti are left out in r²SCAN+U, and one of them might lower the mixture."]}, "run_times": {"this_property": ["The learned potential PET-OMat, relaxations of a supercell with a vacancy (111 atoms, 5 defect positions): 95 s on 16 vCPUs (AMD EPYC).", "r²SCAN+U relaxation in a fixed cell, 23 runs (8 k-points, spin-polarised): from 2.7 min (111 atoms, 6 steps) to 11 min (111 atoms, 9 steps) on 16 vCPUs (AMD EPYC), summing to 2.5 h.", "r²SCAN+U single point, 4 runs (spin-polarised): from 19 s (28 atoms, 32 k-points) to 11 min (111 atoms, 36 k-points) on 16 vCPUs (AMD EPYC), summing to 22 min.", "Together these used 47 vCPU-hours.", "Its runs, timed or not, include those on the perfect crystal, but not any shared ones behind its element's energy."]}}